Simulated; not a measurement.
{"formula": "CaC2", "space_group": "I4/mmm", "property": "relaxed structure and ground state", "method": {"name": "r²SCAN+D3", "program": "dft", "in_general": "The crystal is relaxed with density functional theory in a plane-wave PAW code, using r²SCAN+D3, with spin. That is r²SCAN, a meta-GGA functional, with the D3(BJ) correction for dispersion forces. DFT starts from a learned potential's guess (PET-MAD or PET-OMat) where that lies near the starting structure, and from the starting structure too where the guess goes far. A few collinear magnetic orders are tried wherever a moment survives, and the relaxation keeps the starting symmetry unless such an order lowers it. All this is at 0 K, for perfectly ordered crystals, without zero-point energy, spin–orbit coupling or a Hubbard U. D3 adds an attraction between pairs of atoms, whose strength goes by their elements and their numbers of neighbours. It is used with Becke–Johnson damping and without its three-body term. D4 has one, but its pair terms differ too, since they depend on charges and have other fitted numbers. In the binding between layers, chains or molecules, that difference outweighed the triples in about half of 38 crystals that we compared. For some elements the pairs' strength can change abruptly with the number of neighbours, which put steps of up to 75 meV per atom in the energies of their measured crystals as we scaled the cells. Such steps turned up with Cr, Mn, Fe, Co, Ni, Ge, Mo, Tc, Ru, Pd, In, Sn, W, Re, Tl and Pb, though seldom with some of them."}, "values": {"volume_Å3_per_atom": 15.68, "density_g_per_cm3": 2.26, "formation_energy_eV_per_atom": -0.142, "band_gap_eV": 1.59, "least_direct_gap_eV": 2.68, "magnetic_order": "none"}, "structure": {"cell": {"a": 3.842, "c": 6.375}, "sites": [["Ca", "2a", 0, 0, 0], ["C", "4e", 0, 0, 0.4019]], "relaxed_in": "r²SCAN+D3", "starting_structure": "a calculated one from the Materials Project", "before_relaxation": {"space_group": "I4/mmm", "cell": {"a": 3.869, "c": 6.404}, "sites": [["Ca", "2a", 0, 0, 0], ["C", "4e", 0, 0, 0.4021]]}}, "notes_on_the_results": {"notes": ["Relaxed CaC₂: space group I4/mmm, 3 atoms in the primitive cell, 15.68 Å³ per atom, 2.26 g/cm³", "Neighbours: Ca has 10 C (2 at 2.56 and 8 at 2.79 Å). C has 1 C at 1.25 Å and 5 Ca (1 at 2.56 and 4 at 2.79 Å). The shortest Ca–Ca distance is 3.84 Å.", "Formation energy: −0.142 eV per atom, from fcc Ca (space group Fm-3m) and graphite (space group P6_3/mmc).", "Magnetism: no moments survive from a start with parallel spins.", "Band gap (r²SCAN+D3): 1.59 eV, indirect, from a point near k = (0, 0, 0.92) to the zone-boundary point k = (0.5, 0.5, 0). The least direct gap is 2.68 eV, at the zone-boundary point k = (0.5, 0.5, 0). Here k is in the reciprocal axes of the conventional cell."]}, "run_times": {"this_calculation": ["r²SCAN+D3 single point, 2 runs (3 atoms): 3 s (200 k-points, spin-polarised) and 4 s (800 k-points) on 4 vCPUs (Intel Xeon).", "r²SCAN+D3 relaxation (3 atoms, 200 k-points, 6 steps): 4 s on 4 vCPUs (Intel Xeon).", "r²SCAN+D3 single point with band energies, 2 runs (3 atoms, 200 k-points): 3 s (bands at 7 k-points) and 4 s (bands at 114 k-points) on 4 vCPUs (Intel Xeon).", "s-dftd3, D3 dispersion energies at several volumes (3 atoms): 1 s on 4 vCPUs (Intel Xeon).", "Together these used 76 vCPU-seconds."]}}